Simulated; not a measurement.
{"formula": "ZrRuB4", "space_group": "Cmmm", "property": "plasma frequency and Fermi velocity", "method": {"name": "r²SCAN", "program": "The DFT code and BoltzTraP2 26.3.1", "known_error": "In our tests on 28 metals, its plasma frequencies missed the measured ones by 13% in the median and were mostly too high, most of all in the magnets Fe and FeSn, at 1.7 and 2.6 times the measured."}, "notes": ["BoltzTraP2 interpolated the bands from 784 irreducible k-points. The sums over the Fermi surface are at 300 K, without spin–orbit coupling. The plasma frequency is Drude's, unscreened. All electrons are taken to have one mean free path λ, which isn't calculated. Correlations that make electrons heavier are left out."], "values": {"plasma_frequency_eV": 4.2, "rms_fermi_velocity_1e5_m_per_s": 4.95, "resistivity_times_mean_free_path_1e-16_ohm_m2": 15.0, "lowest_plasma_frequency_eV": 3.74, "highest_plasma_frequency_eV": 4.84, "resistivity_times_mean_free_path_along_best_axis_1e-16_ohm_m2": 11.6, "resistivity_times_mean_free_path_along_worst_axis_1e-16_ohm_m2": 19.1}, "structure": {"cell": {"a": 7.235, "b": 9.196, "c": 3.43}, "sites": [["Zr", "4i", 0, 0.2006, 0], ["Ru", "4g", 0.3106, 0, 0], ["B", "4h", 0.1181, 0, 0.5], ["B", "4j", 0, 0.4062, 0.5], ["B", "8q", 0.2217, 0.3391, 0.5]], "relaxed_in": "r²SCAN", "starting_structure": "a calculated one, made by putting other elements into a structure from the Materials Project or the Crystallography Open Database and relaxing it with the learned potential PET-OMat"}, "ground_state": {"method": "r²SCAN", "program": "dft", "energy_above_hull_meV_per_atom": 30, "magnetic_order": "none"}, "notes_on_the_results": {"notes": ["The plasma frequency is 4.84 eV along a, 3.92 along c and 3.74 along b, with a root mean square of 4.20. On their own k-mesh, these sums have 0.26 states per eV and atom at the Fermi level.", "The resistivity times λ is 11.6 × 10⁻¹⁶ Ω m² along a, 16.3 along c and 19.1 along b, with a harmonic mean of 15.0."]}, "run_times": {"this_property": ["r²SCAN single point with band energies, 5 runs (12 atoms, 384 k-points): from 9 s (bands at 120 k-points) to 13 s (bands at 784 k-points) on 16 vCPUs (AMD EPYC), summing to 54 s.", "BoltzTraP2, band interpolation and Boltzmann transport, 3 runs (12 atoms, 4 bands): from 4 s (120 irreducible k-points) to 7 s (784 irreducible k-points) on 4 vCPUs (AMD EPYC), summing to 16 s.", "Together these used 15 vCPU-minutes."]}}